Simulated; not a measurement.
{"formula": "Mg2NF", "space_group": "I4_1/amd", "property": "spin–orbit splittings at the band edges", "method": {"name": "r²SCAN with spin–orbit coupling", "program": "dft", "known_error": "In our tests on 11 semiconductors with no atom heavier than tellurium, r²SCAN's split-off energies were typically 5% under the measured ones (in Carrier and Wei, arXiv:cond-mat/0403409), while its gaps are usually too narrow, and its spin splittings have had only one test against measurement (Sakano et al., arXiv:1205.3005)."}, "notes": ["The bands, and so the gap, were made self-consistent with spin–orbit coupling, with no atom moved.", "The crystal has an inversion, which with time reversal keeps every level twofold, so no band's spins are split.", "Coordinates of k are in the reciprocal axes of the conventional cell.", "The remaining notes are on the crystal's structure and ground state.", "The gap in r²SCAN is typically 20 to 30% too narrow, by our tests."], "structure": {"origin_choice": 2, "cell": {"a": 4.173, "c": 10.052}, "sites": [["Mg", "8e", 0, 0.25, 0.0874], ["N", "4a", 0, 0.75, 0.125], ["F", "4b", 0, 0.25, 0.375]], "relaxed_in": "r²SCAN", "starting_structure": "a calculated one from the Materials Project"}, "values": {"r²SCAN_gap_without_the_coupling_eV": 2.91, "r²SCAN_gap_with_the_coupling_eV": 2.91, "valence_top_at": "near k = (0.18, 0.18, 0)", "conduction_bottom_at": "Γ", "valence_spin_splitting_meV": 0, "valence_spin_splitting_coefficient_α_eV_Å": 0, "conduction_spin_splitting_meV": 0, "conduction_spin_splitting_coefficient_α_eV_Å": 0}, "ground_state": {"method": "r²SCAN", "program": "dft", "energy_above_hull_meV_per_atom": 4, "magnetic_order": "none"}, "notes_on_the_results": {"notes": ["Without the coupling, neither edge is a threefold level that lies clear of the other bands, so no split-off energy is given."]}, "run_times": {"this_property": ["r²SCAN+SOC single point with band energies (8 atoms, 128 k-points, with a search for the band edges): 10 s on 16 vCPUs (AMD EPYC)."]}}